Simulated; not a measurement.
{"material": "amorphous SiO₂/largely crystalline HfO₂ with an oxide layer of 75% Mo and 25% Ge", "family": "dipole layers between amorphous silica and largely crystalline hafnia", "design": {"dopant": "Ge", "codopant": "Mo", "share": 75}, "added_cations_1e14_per_cm2": {"Ge": 1.81, "Mo": 5.44}, "method": "Learned potentials made this structure. NEP89 quenched the two films, and PET-MAD relaxed them, and then, with every mass set to 25 u, melted the middle of the stack at 5000 K, held it at 3200 K for 4.5 ps, cooled it to 1400 K in 9 ps and then to 100 K, and relaxed it. r²SCAN at 500 eV (PAW, Γ point, dipole correction) then relaxed it for up to 12 steps, towards 0.12 eV/Å. Atoms tagged 0 stayed where the potentials put them, and those tagged 2 moved as one body. The undoped stacks' and crystalline oxides' values were calculated beforehand in the DFT code, with the same PAW files. A threshold shift is the vacuum step of a blank, which is the same stack with a layer of HfO₂, less this stack's.", "check_against_measurements": "This method missed its check: for six elements, differences between mean shifts were 0.32 V off, where 0.25 was allowed and predicting no change gives 0.44. That supports a large change's direction, and not its size. The other quantities are unchecked. No measured shift was compared for Ge. No measured shift was compared for Mo.", "limits": "There is no silicon channel, gate metal or fixed charge, and the layer was put at the interface by hand. The potentials have no explicit long-range electrostatics. PET-MAD's energies favour large dipoles more than r²SCAN's do, so it probably exaggerates differences between layers. The slab's free faces can set its gap. The melt's height is fixed by an assumed volume for each oxide, which the added thickness mostly repeats.", "note": "This is one small glass. Its step scatters from glass to glass by 0.6 to 1.2 V, depending on the layer, so only the mean of many is a prediction. A state's shares are as the DFT code divides it among the atoms, and another division would give other shares.", "zero_of_the_shifts": "The blank only adds HfO₂ to HfO₂, which should shift nothing, yet its vacuum step lies 0.26 ± 0.05 V from that of the stack with no layer, for an unknown cause. So the zero of these shifts is unsure by about that much, and those from the blank were mostly more negative than the measured ones. This layer's mean shift is negative from the blank and positive from the stack with no layer, so the calculation doesn't show which way it moves a threshold.", "threshold_shift_of_all_cells_V": {"mean": -0.179, "standard_error": 0.084, "cells": 123, "mean_from_the_stack_with_no_layer": 0.086}, "r2SCAN": {"vacuum_step_hafnia_less_silica_eV": -0.394, "slab_gap_eV": 2.432, "highest_filled_state_shares": {"O": 0.95, "Si": 0.0, "Hf": 0.05, "Mo": 0.0, "Ge": 0.0}, "lowest_empty_state_shares": {"O": 0.38, "Si": 0.0, "Hf": 0.03, "Mo": 0.59, "Ge": 0.0}, "threshold_shift_V": -1.308, "largest_force_left_eV_per_angstrom": 0.119, "dopants": {"Ge": {"effective_coordination_number": 4.15, "oxygen_bond_angstrom": 1.776, "share_of_its_oxygens_on_Si": 0.67, "share_of_its_oxygens_on_Hf": 0.33}, "Mo": {"effective_coordination_number": 3.84, "oxygen_bond_angstrom": 1.781, "share_of_its_oxygens_on_Si": 0.17, "share_of_its_oxygens_on_Hf": 0.46}}, "Si_O_Si_bridges": 42, "oxygens_on_one_Si": 11, "O_O_bonds": 0}, "structure_from_the_learned_potentials": {"cell_angstrom": [10.5, 10.5, 30.0], "elements": "O O O O O Si Si Si Si O Si Si O O O O O O O O Si Si O O Si Si O O O O Si O O Si Si O O Si O O Si Si Si Si O Si O O O O O O Si Si O O O Si O O O O O Si O O O O O Si O O Hf O Hf Hf Hf Hf O O O O O O O O O O O Hf O O O O O O O O O O O O O O Hf Hf Hf O O O O O Hf Hf Hf O O O O O Hf Hf Hf Hf Hf Hf O Hf O Hf Hf O O O O O Hf Hf O O Hf O O O O Mo O O O O O O Mo O Ge O O Mo O O O O O O Mo Mo O Mo O Ge O O O O", "tags": "011010011110010011100101011000111100001111111011100001110000000000111001221111211121211221222121121212211212212121211212122122221122111121222112111111111111111111111111111111", "positions_angstrom": [[1.5, 6.109, 8.423], [3.168, 2.13, 14.61], [0.437, 10.112, 11.258], [9.453, 1.032, 5.096], [0.388, 7.76, 12.42], [4.208, 8.184, 6.102], [9.647, 2.476, 5.891], [10.121, 4.278, 13.889], [0.862, 8.572, 11.102], [4.221, 10.299, 10.872], [7.837, 5.084, 9.238], [3.072, 6.487, 8.29], [7.533, 4.379, 7.793], [9.541, 4.443, 12.388], [8.498, 3.562, 5.478], [2.8, 2.696, 7.416], [2.422, 1.503, 9.816], [4.377, 2.535, 11.374], [5.067, 7.755, 11.392], [9.347, 2.106, 7.454], [7.524, 4.675, 6.206], [2.496, 3.565, 14.253], [7.769, 8.031, 7.535], [2.506, 0.953, 12.446], [6.704, 9.218, 7.565], [0.028, 6.737, 8.741], [10.386, 5.758, 14.506], [3.265, 4.152, 5.331], [8.193, 6.123, 5.822], [9.105, 8.671, 5.295], [3.319, 1.34, 11.165], [5.368, 3.368, 13.797], [9.15, 0.392, 9.562], [8.777, 3.274, 11.555], [9.963, 10.041, 5.608], [0.976, 9.902, 5.088], [5.645, 8.907, 6.38], [2.952, 1.328, 8.28], [6.473, 0.884, 10.508], [3.09, 4.218, 12.896], [5.21, 6.301, 10.584], [3.847, 8.778, 11.687], [9.636, 0.54, 11.086], [4.608, 3.806, 12.452], [0.925, 3.365, 14.003], [2.338, 2.895, 5.859], [9.907, 2.129, 11.275], [3.839, 6.396, 9.721], [6.598, 6.072, 9.718], [3.351, 7.867, 7.455], [0.69, 3.065, 5.727], [9.98, 10.101, 7.23], [4.397, 5.188, 5.969], [5.401, 0.068, 9.662], [5.918, 9.196, 9.006], [5.208, 5.062, 11.629], [5.934, 4.643, 5.766], [2.359, 10.478, 5.704], [3.961, 5.355, 7.538], [3.424, 9.337, 5.282], [2.252, 0.192, 7.336], [2.692, 1.472, 5.109], [4.458, 0.77, 8.544], [8.807, 7.499, 6.428], [10.143, 7.243, 7.291], [4.354, 6.725, 5.354], [0.177, 7.935, 9.802], [9.303, 5.803, 9.23], [8.052, 3.86, 10.25], [9.003, 0.622, 8.012], [7.481, 0.161, 7.582], [2.462, 8.412, 10.942], [3.807, 5.005, 24.483], [4.957, 3.254, 24.908], [7.796, 8.611, 20.769], [5.132, 10.452, 19.569], [0.404, 6.795, 19.388], [0.025, 10.088, 19.581], [10.207, 3.264, 24.912], [3.831, 10.249, 21.077], [1.321, 6.786, 21.238], [3.775, 4.926, 18.138], [2.515, 3.261, 24.858], [9.077, 3.014, 20.592], [5.278, 5.005, 23.094], [9.053, 10.346, 20.979], [9.508, 5.33, 19.702], [5.276, 8.507, 23.091], [10.204, 10.262, 24.906], [5.192, 1.886, 15.188], [7.762, 10.261, 24.857], [7.804, 8.511, 22.9], [5.278, 1.508, 23.089], [3.802, 1.418, 19.146], [2.512, 10.258, 24.854], [5.484, 10.45, 17.363], [1.453, 8.555, 19.349], [2.556, 1.513, 22.899], [3.972, 8.933, 18.759], [2.554, 8.512, 22.894], [1.345, 10.262, 21.241], [4.954, 10.257, 24.904], [4.952, 6.755, 24.906], [7.058, 6.756, 21.155], [5.091, 3.196, 18.803], [1.142, 10.263, 23.381], [2.545, 1.514, 20.73], [7.805, 5.009, 22.902], [10.203, 6.76, 24.908], [1.908, 0.948, 16.888], [7.76, 6.764, 24.857], [3.917, 6.812, 20.751], [6.396, 3.257, 23.382], [7.801, 1.508, 20.772], [1.146, 3.264, 23.383], [1.306, 10.27, 14.43], [6.673, 3.189, 21.365], [7.807, 1.513, 22.901], [6.493, 10.265, 21.246], [7.764, 3.261, 24.859], [2.948, 5.119, 20.891], [3.805, 8.506, 24.48], [9.055, 8.51, 24.485], [7.71, 4.842, 20.634], [6.392, 6.757, 23.382], [9.058, 5.01, 24.486], [2.511, 6.762, 24.85], [3.81, 1.507, 24.482], [1.58, 5.023, 19.403], [0.182, 3.445, 19.489], [6.393, 10.258, 23.382], [0.026, 8.512, 23.095], [6.495, 4.552, 19.159], [1.386, 3.267, 21.244], [9.425, 8.14, 19.729], [1.19, 6.381, 17.401], [9.059, 1.512, 24.486], [2.84, 8.488, 20.781], [0.028, 1.516, 23.095], [2.556, 5.007, 22.897], [1.141, 6.761, 23.379], [6.862, 9.203, 19.012], [4.88, 2.784, 16.873], [0.026, 5.011, 23.093], [2.692, 4.669, 15.46], [9.803, 7.429, 13.887], [8.692, 0.563, 18.583], [3.618, 9.136, 13.207], [0.015, 9.593, 17.563], [5.907, 0.657, 13.506], [9.324, 3.189, 17.837], [7.945, 9.19, 16.466], [7.389, 10.338, 17.53], [3.915, 3.445, 20.535], [2.931, 0.125, 13.989], [1.322, 3.491, 17.506], [7.216, 1.438, 16.233], [3.997, 9.097, 16.851], [2.353, 8.816, 16.42], [9.013, 3.525, 14.766], [9.853, 1.25, 15.948], [0.876, 1.493, 19.443], [7.591, 2.617, 12.422], [8.179, 7.4, 13.451], [2.249, 4.935, 17.245], [8.401, 2.902, 16.382], [4.108, 0.018, 15.345], [0.644, 0.07, 16.199], [4.828, 7.746, 16.309], [6.994, 0.98, 12.247], [8.483, 0.023, 12.109], [6.413, 1.594, 19.242], [10.017, 8.606, 15.084], [7.204, 4.072, 16.521]]}, "structure_after_r2SCAN": {"cell_angstrom": [10.5, 10.5, 30.0], "elements": "O O O O O Si Si Si Si O Si Si O O O O O O O O Si Si O O Si Si O O O O Si O O Si Si O O Si O O Si Si Si Si O Si O O O O O O Si Si O O O Si O O O O O Si O O O O O Si O O Hf O Hf Hf Hf Hf O O O O O O O O O O O Hf O O O O O O O O O O O O O O Hf Hf Hf O O O O O Hf Hf Hf O O O O O Hf Hf Hf Hf Hf Hf O Hf O Hf Hf O O O O O Hf Hf O O Hf O O O O Mo O O O O O O Mo O Ge O O Mo O O O O O O Mo Mo O Mo O Ge O O O O", "tags": "011010011110010011100101011000111100001111111011100001110000000000111001221111211121211221222121121212211212212121211212122122221122111121222112111111111111111111111111111111", "positions_angstrom": [[1.5, 6.109, 8.423], [2.926, 2.087, 14.568], [0.337, 10.084, 11.242], [9.453, 1.032, 5.096], [0.37, 7.772, 12.455], [4.208, 8.184, 6.102], [9.647, 2.476, 5.891], [9.891, 4.267, 13.95], [0.796, 8.554, 11.1], [4.149, 10.288, 10.876], [7.801, 5.057, 9.263], [3.072, 6.487, 8.29], [7.533, 4.379, 7.793], [9.306, 4.442, 12.448], [8.498, 3.562, 5.478], [2.8, 2.696, 7.416], [2.389, 1.501, 9.793], [4.242, 2.552, 11.435], [4.976, 7.747, 11.424], [9.347, 2.106, 7.454], [7.524, 4.675, 6.206], [2.266, 3.543, 14.282], [7.769, 8.031, 7.535], [2.341, 0.93, 12.387], [6.704, 9.218, 7.565], [0.008, 6.705, 8.743], [10.171, 5.769, 14.529], [3.265, 4.152, 5.331], [8.193, 6.123, 5.822], [9.105, 8.671, 5.295], [3.234, 1.331, 11.174], [5.204, 3.295, 13.873], [9.104, 0.414, 9.566], [8.639, 3.237, 11.597], [9.963, 10.041, 5.608], [0.976, 9.902, 5.088], [5.645, 8.907, 6.38], [2.952, 1.328, 8.28], [6.398, 0.868, 10.541], [2.967, 4.258, 13.005], [5.156, 6.274, 10.645], [3.736, 8.766, 11.686], [9.539, 0.522, 11.114], [4.466, 3.802, 12.543], [0.713, 3.373, 13.921], [2.338, 2.895, 5.859], [9.793, 2.109, 11.344], [3.823, 6.373, 9.723], [6.558, 6.028, 9.783], [3.351, 7.867, 7.455], [0.69, 3.065, 5.727], [9.98, 10.101, 7.23], [4.397, 5.188, 5.969], [5.354, 0.043, 9.681], [5.902, 9.191, 9.002], [5.097, 5.048, 11.702], [5.934, 4.643, 5.766], [2.359, 10.478, 5.704], [3.961, 5.355, 7.538], [3.424, 9.337, 5.282], [2.252, 0.192, 7.336], [2.692, 1.472, 5.109], [4.458, 0.77, 8.544], [8.807, 7.499, 6.428], [10.143, 7.243, 7.291], [4.354, 6.725, 5.354], [0.093, 7.886, 9.823], [9.277, 5.761, 9.211], [7.99, 3.808, 10.246], [9.003, 0.622, 8.012], [7.481, 0.161, 7.582], [2.39, 8.408, 10.857], [3.21, 4.81, 24.542], [4.36, 3.059, 24.967], [7.263, 8.426, 20.82], [4.595, 10.246, 19.595], [-0.148, 6.612, 19.427], [-0.493, 9.906, 19.625], [9.61, 3.069, 24.971], [3.27, 10.038, 21.092], [0.727, 6.588, 21.29], [3.239, 4.661, 18.279], [1.918, 3.066, 24.918], [8.518, 2.825, 20.645], [4.68, 4.81, 23.153], [8.498, 10.163, 21.017], [8.961, 5.148, 19.755], [4.679, 8.312, 23.15], [9.606, 10.068, 24.966], [4.935, 1.786, 15.235], [7.164, 10.066, 24.916], [7.206, 8.316, 22.959], [4.681, 1.313, 23.148], [3.282, 1.228, 19.193], [1.915, 10.063, 24.913], [5.037, 10.285, 17.375], [0.926, 8.36, 19.4], [1.959, 1.318, 22.958], [3.472, 8.77, 18.681], [1.957, 8.317, 22.954], [0.774, 10.07, 21.3], [4.357, 10.062, 24.963], [4.354, 6.56, 24.966], [6.516, 6.568, 21.194], [4.576, 2.995, 18.872], [0.545, 10.068, 23.44], [2.017, 1.345, 20.78], [7.208, 4.814, 22.961], [9.606, 6.565, 24.967], [1.523, 0.978, 16.829], [7.163, 6.569, 24.916], [3.319, 6.611, 20.819], [5.798, 3.062, 23.441], [7.238, 1.322, 20.849], [0.548, 3.069, 23.442], [0.992, 10.316, 14.37], [6.092, 2.998, 21.408], [7.21, 1.318, 22.96], [5.927, 10.059, 21.299], [7.167, 3.066, 24.918], [2.361, 4.9, 20.95], [3.208, 8.311, 24.539], [8.458, 8.315, 24.544], [7.158, 4.652, 20.681], [5.794, 6.562, 23.442], [8.461, 4.815, 24.545], [1.914, 6.567, 24.909], [3.213, 1.312, 24.542], [1.021, 4.831, 19.433], [-0.38, 3.257, 19.54], [5.796, 10.064, 23.441], [-0.571, 8.317, 23.154], [6.003, 4.336, 19.17], [0.808, 3.098, 21.301], [8.892, 7.981, 19.742], [0.745, 6.254, 17.464], [8.462, 1.318, 24.545], [2.259, 8.29, 20.874], [-0.569, 1.321, 23.154], [1.959, 4.812, 22.956], [0.543, 6.566, 23.438], [6.356, 9.011, 19.061], [4.5, 2.595, 16.935], [-0.571, 4.816, 23.152], [2.338, 4.545, 15.586], [9.667, 7.432, 13.838], [8.212, 0.378, 18.632], [3.365, 9.126, 13.174], [-0.329, 9.602, 17.574], [5.744, 0.586, 13.503], [8.736, 2.978, 17.928], [7.548, 8.989, 16.578], [6.922, 10.144, 17.599], [3.336, 3.219, 20.635], [2.636, 0.118, 13.96], [0.71, 3.378, 17.493], [6.85, 1.241, 16.244], [3.555, 8.988, 16.798], [1.894, 8.825, 16.324], [8.84, 3.53, 14.888], [9.465, 1.167, 15.885], [0.377, 1.324, 19.487], [7.444, 2.576, 12.443], [8.098, 7.368, 13.246], [1.737, 4.767, 17.335], [8.03, 2.725, 16.357], [3.794, -0.051, 15.325], [0.3, 0.028, 16.172], [4.311, 7.608, 16.23], [6.879, 0.927, 12.295], [8.38, -0.015, 12.119], [5.892, 1.373, 19.292], [9.707, 8.618, 15.054], [6.771, 3.847, 16.355]]}, "run_times": ["melt and quench of 2 cells with the learned potential PET-MAD, 64 runs (174 atoms): 3,781 to 7,024 s each on 4 vCPUs (AMD EPYC, Intel Xeon).", "r²SCAN relaxation, 128 runs (174 atoms): 132 to 1,080 s each on 16 vCPUs (AMD EPYC, Intel Xeon).", "HSE06 single point, 3 runs (174 atoms): 662 to 1,084 s each on 16 vCPUs (AMD EPYC, Intel Xeon)."]}